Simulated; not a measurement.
{"formula": "Mg7SBr12", "space_group": "R-3", "property": "relaxed structure and formation energy", "method": {"name": "r²SCAN+rVV10", "program": "dft"}, "notes": ["A learned potential took the relaxation's first steps, and DFT finished it. No distortion of lower symmetry was looked for, except any that an order of spins or orbitals brings, so the crystal may be unstable against one.", "The hull is built from a list of measured and predicted phases of these elements, in the same method. Most of those were relaxed by a learned potential and then loosely by DFT, which in a few left the potential's cell as it was.", "A label such as Mg1 counts that element's sites, in the structure's order.", "Our list of phases has no other structure of this formula, so none was compared.", "The gap of a halide in r²SCAN+rVV10 is typically 25 to 35% too narrow, by our tests."], "structure": {"cell": {"a": 13.708, "c": 9.335}, "sites": [["Mg", "3a", 0, 0, 0], ["Mg", "18f", 0.0507, 0.1771, 0.3359], ["S", "3b", 0, 0, 0.5], ["Br", "18f", 0.028, 0.5863, 0.1617], ["Br", "18f", 0.0527, 0.1754, 0.8301]], "relaxed_in": "r²SCAN+rVV10", "before_relaxation": {"source": "a calculated one from the Alexandria database", "space_group": "R-3", "cell": {"a": 13.995, "c": 9.505}, "sites": [["Mg", "3a", 0, 0, 0], ["Mg", "18f", 0.0505, 0.1753, 0.3379], ["S", "3b", 0, 0, 0.5], ["Br", "18f", 0.0299, 0.5844, 0.1601], ["Br", "18f", 0.0533, 0.1725, 0.8283]]}}, "values": {"formation_energy_eV_per_atom": -1.667, "energy_above_hull_meV_per_atom": 42, "cohesive_energy_eV_per_atom": 3.35, "band_gap_eV": 4.69, "gap_is_direct": false, "least_direct_gap_eV": 4.74, "density_g_per_cm3": 3.81, "volume_Å3_per_atom": 25.32, "magnetic_order": "none", "dimensions_of_bonding": 3, "is_polar": false, "nearest_neighbours_Å": {"Mg–Br": 2.61, "Mg–S": 2.65}, "neighbours": {"Mg1": "6 Br at 2.66 Å [MgBr₆ octahedron]", "Mg2": "5 Br at 2.61 to 2.71 Å and 1 S at 2.65 Å [MgBr₅S octahedron]", "S": "6 Mg at 2.65 Å", "Br1": "3 Mg (1 at 2.61 and 2 at 2.71 Å)", "Br2": "3 Mg (1 at 2.63, 1 at 2.66 and 1 at 2.67 Å)"}, "shortest_distances_of_other_pairs_Å": {"Mg–Mg": 3.75}, "lowest_mixture_of_other_formulas": [{"formula": "MgBr2", "space_group": "P-3m1", "share_of_atoms": 0.9, "formation_energy_eV_per_atom": -1.71, "structure_is_from": "the Materials Project"}, {"formula": "MgS", "space_group": "Fm-3m", "share_of_atoms": 0.1, "formation_energy_eV_per_atom": -1.699, "structure_is_from": "the Materials Project"}], "energy_above_that_mixture_meV_per_atom": 42}, "notes_on_the_results": {"notes": ["Through its 6 Br, Mg1 shares edges with 6 Mg. Through its 1 S and 5 Br, Mg2 shares edges with 6 Mg, and corners with 3 Mg (Mg–S/Br–Mg 177 to 180°).", "The formation energy is relative to hcp Mg, orthorhombic S₈ and solid Br₂.", "No moments survive from a start with parallel spins.", "The band gap is indirect, from a point near k = (0, 1, 0.2) to Γ. The least direct gap lies at Γ. Here k is in the reciprocal axes of the conventional cell."], "on_the_method": {"known_error": "On compounds with a large volume per atom in our tests, it missed measured formation enthalpies by 0.06 eV per atom and volumes by 1.7% on average. Its competing phases and elements may have used any of our builds. Put on one zero, their energies agreed within 0.13 meV per atom in nine of ten, but about one magnetic run in fifty ended in another state."}}, "run_times": {"relaxation_and_ground_state": ["The learned potential PET-MAD, first guess at the structure, which DFT may not use (20 atoms): 12 s on 4 vCPUs (AMD EPYC).", "r²SCAN+rVV10 single point, 2 runs (20 atoms): 7 s (3×3×3 k-mesh, spin-polarised) and 14 s (100 k-points) on 16 vCPUs (Intel Xeon).", "r²SCAN+rVV10 relaxation (20 atoms, 3×3×3 k-mesh, 5 steps): 9 s on 16 vCPUs (Intel Xeon).", "r²SCAN+rVV10 single point with band energies, 2 runs (20 atoms, 3×3×3 k-mesh): 8 s (bands at 47 k-points) and 8 s (bands at 13 k-points) on 16 vCPUs (Intel Xeon).", "Together these used 13 vCPU-minutes."]}}